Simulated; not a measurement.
{"formula": "Ti4OTe9I4", "space_group": "C2/c", "property": "spin–orbit splittings at the band edges", "method": {"name": "r²SCAN with spin–orbit coupling", "program": "dft", "known_error": "In our tests on 11 semiconductors with no atom heavier than tellurium, r²SCAN's split-off energies were typically 5% under the measured ones (in Carrier and Wei, arXiv:cond-mat/0403409), while its gaps are usually too narrow, and its spin splittings have had only one test against measurement (Sakano et al., arXiv:1205.3005)."}, "notes": ["The bands, and so the gap, were made self-consistent with spin–orbit coupling, with no atom moved.", "The crystal has an inversion, which with time reversal keeps every level twofold, so no band's spins are split.", "Coordinates of k are in the reciprocal axes of the conventional cell.", "The remaining notes are on the crystal's structure and ground state.", "Without spin–orbit coupling, a narrow gap in r²SCAN+rVV10 of a compound of Sb, Te, Hg or Tl can be too wide as well as too narrow.", "With spin–orbit coupling a gap in r²SCAN+rVV10 is usually too narrow, so it needn't be nearer the real one than the gap without."], "caution": "The crystal's structure or ground state is in some doubt; see the notes after the results.", "values": {"r²SCAN_gap_without_the_coupling_eV": 0.59, "r²SCAN_gap_with_the_coupling_eV": 0.49, "valence_top_at": "near k = (0.02, 0.52, 0)", "conduction_bottom_at": "Γ", "valence_spin_splitting_meV": 0, "valence_spin_splitting_coefficient_α_eV_Å": 0, "conduction_spin_splitting_meV": 0, "conduction_spin_splitting_coefficient_α_eV_Å": 0}, "structure": {"cell": {"a": 22.392, "b": 6.259, "c": 19.381, "beta": 123.93}, "sites": [["Ti", "8f", 0.0666, 0.0649, 0.3644], ["Ti", "8f", 0.0758, 0.3386, 0.2338], ["O", "4e", 0, 0.2025, 0.25], ["Te", "4e", 0, 0.7011, 0.25], ["Te", "8f", 0.0318, 0.3787, 0.4377], ["Te", "8f", 0.0519, 0.0211, 0.1215], ["Te", "8f", 0.168, 0.3845, 0.4069], ["Te", "8f", 0.1752, 0.0235, 0.3334], ["I", "8f", 0.149, 0.1653, 0.0086], ["I", "8f", 0.1691, 0.43, 0.7145]], "relaxed_in": "r²SCAN+rVV10", "starting_structure": "a calculated one from the Materials Project"}, "ground_state": {"method": "r²SCAN+rVV10", "program": "dft", "energy_above_hull_meV_per_atom": 0, "magnetic_order": "none"}, "notes_on_the_results": {"notes": ["Without the coupling, neither edge is a threefold level that lies clear of the other bands, so no split-off energy is given.", "The remaining notes are on the crystal's structure and ground state.", "The ground state's band edges weren't searched for again with spin–orbit coupling, so its gap with that may be too wide."]}, "run_times": {"this_property": ["r²SCAN single point (36 atoms, 10 k-points): 37 s on 4 vCPUs (Intel Xeon).", "r²SCAN single point (36 atoms, 36 k-points): 31 s on 16 vCPUs (Intel Xeon).", "r²SCAN single point with band energies, 2 runs (36 atoms, 20 k-points): 38 s (bands at 28 k-points) and 79 s (bands at 62 k-points) on 16 vCPUs (Intel Xeon).", "r²SCAN+SOC single point with band energies (36 atoms, 24 k-points, with a search for the band edges over many further k-points): 2.1 min on 16 vCPUs (Intel Xeon).", "Together these used 75 vCPU-minutes."]}}